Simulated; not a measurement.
{"formula": "Ca6Mg2O", "space_group": "Fm-3m", "property": "electric field gradients and quadrupole couplings", "method": {"name": "r²SCAN", "program": "dft", "known_error": "In our tests on 74 crystals, 83 quadrupole couplings of various elements lay typically 10% from the measured ones, and within 25% four times in five, though small ones can be far off."}, "notes": ["The gradients are for atoms at rest. Vzz is the tensor's principal value of largest size. A coupling is the size of eQVzz/h, for the isotope's tabulated quadrupole moment Q (Stone, IAEA, INDC(NDS)-0833, 2021)."], "structure": {"cell": {"a": 10.242}, "sites": [["Ca", "24e", 0.2403, 0, 0], ["Mg", "8c", 0.25, 0.25, 0.25], ["O", "4a", 0, 0, 0]], "relaxed_in": "r²SCAN", "starting_structure": "a calculated one from the Alexandria database"}, "values": {"sites": {"Ca": {"Vzz_1e21_V_per_m2": -1.52, "asymmetry": 0.0, "Vzz_axis": "along ⟨100⟩ (towards a neighbouring O)", "isotope": "43Ca", "quadrupole_coupling_size_MHz": 1.5, "highest_NQR_line_MHz": 0.321}, "Mg": {"Vzz_1e21_V_per_m2": 0.0}, "O": {"Vzz_1e21_V_per_m2": 0.0}}}, "ground_state": {"method": "r²SCAN", "program": "dft", "energy_above_hull_meV_per_atom": 68, "magnetic_order": "none"}, "notes_on_the_results": {"notes": ["Among the atoms of Ca, Vzz lies along 3 different directions."]}, "run_times": {"this_property": ["r²SCAN single point with electric field gradients (9 atoms, 12×12×12 k-mesh): 5 s on 16 vCPUs (AMD EPYC).", "r²SCAN single point with electric field gradients (9 atoms, 9×9×9 k-mesh): 9 s on 4 vCPUs (AMD EPYC).", "Together these used 1.9 vCPU-minutes."]}}